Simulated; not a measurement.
{"formula": "ZrFe4Al8", "space_group": "I4/mmm", "property": "surface energy and work function", "of": {"face": "(1 1 0)", "termination": "half a plane of Fe, with 2 Al at 0.98 Å beneath it as cut"}, "method": {"name": "r²SCAN on a slab", "program": "dft", "known_error": "In our r²SCAN tests on four faces of Fe and Ni, work functions were 0.25 to 1.0 eV too low, and Fe's mean surface energy matched measurement; other magnets' are untested."}, "notes": ["The slab was started in the crystal's magnetic order, and no other was tried at the face.", "The surface stress is rough: in our test on one face of a metal, it went from 0.8 to 1.9 N/m with the mesh and the thickness.", "The moments are sizes, for each element's outermost atoms, however deep those lie. Each is within a sphere whose radius is about 0.4 of its atom's shortest bond, so a change in that bond at the face changes the value by that alone.", "The cut leaves half of one plane on each side, and a face that ends in a whole plane can have very different values.", "The cut breaks 33.2 Al–Al (2.79 to 3.16 Å), 26.6 Fe–Al (2.50 to 2.60 Å) and 6.6 Zr–Fe (3.28 Å) bonds per nm², for the two new faces together.", "The slab is bare and stoichiometric. A learned potential (PET-OMat) chose its cut and starting positions, from which r²SCAN relaxed it. A reconstruction may have been missed, and no other thickness was tried.", "The remaining notes are on the crystal's structure and ground state.", "r²SCAN can give a metal moments that are too large, or that the real one lacks, and can choose the wrong order."], "structure": {"cell": {"a": 8.604, "c": 4.952}, "sites": [["Zr", "2a", 0, 0, 0], ["Fe", "8f", 0.25, 0.25, 0.25], ["Al", "8i", 0.3381, 0, 0], ["Al", "8j", 0.2838, 0.5, 0]], "relaxed_in": "r²SCAN", "starting_structure": "a calculated one from the Materials Project", "slab": {"atoms": 52, "thickness_A": 12.2, "surface_cell": {"a": 4.95, "b": 12.17, "gamma": 90.0}}}, "values": {"surface_energy_J_per_m2": 2.1, "work_function_eV": 4.23, "tensile_surface_stress_averaged_over_directions_N_per_m": 0.8, "outer_atoms_move_out_from_slab_middle_A": {"Fe": -0.15}, "moment_within_spheres_of_topmost_atoms_μB": {"Fe": 2.73}, "their_moment_within_spheres_in_the_crystal_μB": {"Fe": 1.89}}, "ground_state": {"method": "r²SCAN", "program": "dft", "energy_above_hull_meV_per_atom": 0, "magnetic_order": "ferromagnetic"}, "notes_on_the_results": {"notes": ["Another cut of this face gives 2.09 J/m², as the mean of its two sides."]}, "run_times": {"this_property": ["The learned potential PET-OMat, first guess at the structure, which DFT may not use (13 atoms): 10 s on 4 vCPUs (AMD EPYC).", "The learned potential PET-OMat, screening and relaxations of candidate slabs, 3 runs (at most 96 atoms): from 83 s (1 face) to 3.8 min (12 faces) on 16 vCPUs (AMD EPYC), summing to 6.6 min.", "r²SCAN relaxation in a fixed cell, 5 runs (spin-polarised, cell with vacuum): from 82 s (52 atoms, 24 k-points, 5 steps) to 3.4 min (39 atoms, 36 k-points, 6 steps) on 16 vCPUs, summing to 11 min.", "r²SCAN single point, 9 runs (spin-polarised): from 22 s (13 atoms, 11×11×11 k-mesh) to 5.8 min (39 atoms, 81 k-points, cell with vacuum) on 16 vCPUs, summing to 17 min.", "Together these used 9.2 vCPU-hours.", "These runs were for 5 cuts of its faces together."]}}